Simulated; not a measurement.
{"formula": "Sc6AuAl3", "space_group": "P2_1/m", "property": "magnetic ground state among collinear orders", "method": {"name": "r²SCAN", "program": "dft", "known_error": "On metals with no moment on V to Ni or in an f shell in our tests, it told rightly whether a magnet has a net moment or is an antiferromagnet in 4 of 7, gave moments to 7 of 18 that have no magnetic order, and made weak magnets' moments several times too large. Its competing phases and elements may have used any of our builds. Put on one zero, their energies agreed within 0.13 meV per atom in nine of ten, but about one magnetic run in fifty ended in another state."}, "notes": ["The moments are spins alone, and a site's is that within a sphere whose radius is about 0.4 of its atom's shortest bond.", "A label such as Sc1 counts that element's sites, in the structure's order.", "The values with spin–orbit coupling rest on a further run, with no atom moved and the spins started along c. All the others leave it out.", "The polarisation is averaged over about 0.1 eV."], "caution": "Some of these results are doubtful; see the notes after them.", "structure": {"cell": {"a": 8.33, "b": 4.831, "c": 10.767, "beta": 108.36}, "sites": [["Sc", "2e", 0.0352, 0.25, 0.4184], ["Sc", "2e", 0.2673, 0.25, 0.002], ["Sc", "2e", 0.3565, 0.25, 0.3264], ["Sc", "2e", 0.3954, 0.25, 0.6149], ["Sc", "2e", 0.6605, 0.25, 0.1993], ["Sc", "2e", 0.843, 0.25, 0.842], ["Au", "2e", 0.5328, 0.25, 0.8735], ["Al", "2e", 0.1116, 0.25, 0.7173], ["Al", "2e", 0.7321, 0.25, 0.5365], ["Al", "2e", 0.9737, 0.25, 0.1294]], "relaxed_in": "r²SCAN", "starting_structure": "a calculated one from the Alexandria database"}, "values": {"magnetic_order": "ferromagnetic", "kind_of_order_is_decided_in_this_method": false, "net_moment_μB_per_formula_unit": 1.07, "magnetisation_T": 0.061, "site_moments_μB": {"Sc1": 0.13, "Sc3": 0.26, "Sc4": 0.12, "Sc5": 0.09, "Sc6": 0.04}, "spin_polarisation_at_fermi_level_percent": 8, "with_spin_orbit": {"sizes_of_spin_moments_μB": {"Sc": {"from": 0.0, "to": 0.25}}, "net_spin_moment_μB_per_formula_unit": 1.0}, "without_it_on_the_same_k_points": {"sizes_of_spin_moments_μB": {"Sc": {"from": 0.0, "to": 0.25}}, "net_spin_moment_μB_per_formula_unit": 0.99}, "list_of_orders": [{"order": "spins opposed in all of the Sc3–Sc3 pairs at 8.01 Å and none at 8.31 Å", "energy_meV_per_magnetic_atom": -1.0}, {"order": "parallel spins", "energy_meV_per_magnetic_atom": 0}, {"order": "spins opposed in all of the Sc3–Sc3 pairs at 8.01 Å and all at 8.31 Å", "energy_meV_per_magnetic_atom": 0.3}, {"order": "spins opposed in none of the Sc3–Sc3 pairs at 8.01 Å and all at 8.31 Å", "energy_meV_per_magnetic_atom": 0.7}]}, "ground_state": {"method": "r²SCAN", "program": "dft", "energy_above_hull_meV_per_atom": 61}, "notes_on_the_results": {"notes": ["By their coarse meshes of k-points, the list's energies can be several meV off.", "The magnetic order is undecided, since the lowest states are too close to rank with confidence. One of them has opposed spins and no net moment, and the values are for another. DFT often gives a metal weak moments that the real one lacks, so this one's may not be real.", "This is the lowest state found from ten collinear starts. The list's distances and energies, per magnetic atom, are from rougher runs with fewer k-points, on the structure relaxed from parallel spins. With the full k-points, and relaxed only where that promised a gain, the best other state lies 0.6 meV per magnetic atom higher. Most of the moment lies outside the spheres of the atoms that count as magnetic, so these energies aren't couplings between those atoms' spins. The list leaves out the state without moments, which lies at +18.4. The atoms that count as magnetic here are 1/6 of the Sc."]}}